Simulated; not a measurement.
{"formula": "CuS2", "space_group": "Pa-3", "property": "Bader charges", "method": {"name": "r²SCAN+rVV10, with Bader's analysis of the density", "program": "our DFT code", "known_error": "In our tests on over 100 crystals, our DFT code's and VASP's mean charges of an element differed by 0.01 e in the median, and by about 0.3 e at most, in perchlorates, where our DFT code's match a calculation with all the electrons."}, "notes": ["A Bader charge is not an oxidation state: in a salt it's usually smaller, and in an alloy it also counts how the atoms share the space.", "Our own script averages the atoms' charges, and gives any maximum of the density on a bond between two like atoms of a non-metal or metalloid to those atoms.", "Electrons between the atoms, as in an electride, count as an atom's unless the density has a maximum there.", "The remaining notes are on the crystal's structure and ground state.", "The measured crystal that matches it was made under high pressure, and may be only metastable at normal pressure."], "caution": "The crystal's structure or ground state is in some doubt; see the notes after the results.", "structure": {"cell": {"a": 5.757}, "sites": [["Cu", "4a", 0, 0, 0], ["S", "8c", 0.3985, 0.3985, 0.3985]], "relaxed_in": "r²SCAN+rVV10", "starting_structure": "a calculated one from the Materials Project"}, "values": {"mean_charges_e": {"Cu": 0.68, "S": -0.34}, "mean_basin_volumes_Å3": {"Cu": 10.9, "S": 18.4}}, "ground_state": {"method": "r²SCAN+rVV10", "program": "our DFT code", "energy_above_hull_meV_per_atom": 0, "magnetic_order": "none"}, "notes_on_the_results": {"notes": ["The remaining notes are on the crystal's structure and ground state.", "The crystal's relaxation began in space group Pbca with 12 atoms in the primitive cell, and ended within 0.03 Å of the higher symmetry of space group Pa-3.", "The crystal's strongest bonds, judged by their lengths, formed layers before its relaxation, and now form a three-dimensional network."]}, "run_times": {"this_property": ["Our DFT code, r²SCAN+rVV10 single point with Bader charges (12 atoms, 432 k-points): 43 s on 4 vCPUs (Intel Xeon)."]}}